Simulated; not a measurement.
{"formula": "CaBi4O9", "space_group": "P2/c", "property": "Bader charges", "method": {"name": "r²SCAN, with Bader's analysis of the density", "program": "our DFT code", "known_error": "In our tests on over 100 crystals, our DFT code's and VASP's mean charges of an element differed by 0.01 e in the median, and by about 0.3 e at most, in perchlorates, where our DFT code's match a calculation with all the electrons."}, "notes": ["Sites are numbered by element in the order of the structure's list, and are given only where an element's atoms differ by 0.05 e or more.", "A Bader charge is not an oxidation state: in a salt it's usually smaller, and in an alloy it also counts how the atoms share the space.", "Our own script averages the atoms' charges, and gives any maximum of the density on a bond between two like atoms of a non-metal or metalloid to those atoms.", "The values leave out spin–orbit coupling.", "The remaining notes are on the crystal's structure and ground state.", "The gap in r²SCAN is typically 20 to 30% too narrow, by our tests."], "values": {"mean_charges_e": {"Ca": 1.63, "Bi": 2.27, "O": -1.19}, "charges_of_unlike_sites_e": {"Bi1": 2.56, "Bi2": 1.98}, "mean_basin_volumes_Å3": {"Ca": 11.8, "Bi": 16.1, "O": 14.4}}, "structure": {"cell": {"a": 8.248, "b": 5.712, "c": 11.406, "beta": 129.98}, "sites": [["Ca", "2e", 0, 0.2399, 0.25], ["Bi", "4g", 0.202, 0.2992, 0.0497], ["Bi", "4g", 0.3882, 0.2491, 0.8541], ["O", "2f", 0.5, 0.4274, 0.25], ["O", "4g", 0.1062, 0.4219, 0.6372], ["O", "4g", 0.1792, 0.0747, 0.1744], ["O", "4g", 0.2694, 0.047, 0.9523], ["O", "4g", 0.2896, 0.4846, 0.4449]], "relaxed_in": "r²SCAN", "starting_structure": "a calculated one from the Materials Project"}, "ground_state": {"method": "r²SCAN", "program": "our DFT code", "energy_above_hull_meV_per_atom": 26, "magnetic_order": "none"}, "run_times": {"this_property": ["Our DFT code, r²SCAN single point with Bader charges (28 atoms, 100 k-points): 15 s on 16 vCPUs (AMD EPYC)."]}}